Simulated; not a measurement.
{"formula": "Nd2USe5", "space_group": "Pnma", "property": "effective masses", "method": {"name": "r²SCAN+rVV10 without spin–orbit coupling or phonons, as the bare bands' conductivity masses, averaged over each edge's carriers at 300 K", "program": "Our DFT code and BoltzTraP2 26.3.1", "known_error": "We have no test on magnets or on f bands, whose masses depend strongly on the functional."}, "notes": ["A carrier's mass is the harmonic mean over directions.", "The distance to the next band is the least at one k-point, among the states within 0.1 eV of the edge.", "Real 4f levels, which are left out, can lie within the gap, and then take the place of a band edge.", "The moments are held in their order, which a real crystal may have lost at 300 K. Another order, even of nearly the same energy, can halve or double a heavy mass.", "Values are capped at 50 mₑ. A heavier mass is only rough, and the interpolation's noise can make it far too light.", "In reality an actinide's 5f bands are much changed by spin–orbit coupling and by correlation, which are left out, so the figures for any edge that is made of them are only a rough guide.", "The remaining notes are on the crystal's structure and ground state.", "Nd is calculated as trivalent, with its 4f electrons held in the core, so their moment and levels are left out. Its PAW file is pslibrary's, regenerated with an added f projector that was set by agreement with VASP.", "A partly filled 5f shell has several states in r²SCAN, and a calculation can end in one that is up to 0.1 eV per atom above the lowest, with another gap and another ranking of the magnetic orders.", "The ground state's moments on uranium are the spins alone, without the orbital moments that spin–orbit coupling brings. The real moments on uranium, and their order, may be quite different, or they may vanish.", "r²SCAN puts the filled 5f levels of uranium too high and the empty ones too low, so the real gap may be much wider than r²SCAN's.", "r²SCAN+rVV10 can choose the wrong magnetic order, or give one to a crystal that really has none."], "caution": "Some of these results are doubtful; see the notes after them.", "structure": {"cell": {"a": 12.352, "b": 8.44, "c": 7.851}, "sites": [["Nd", "8d", 0.178, 0.001, 0.0226], ["U", "4c", 0.4894, 0.25, 0.0763], ["Se", "4c", 0.2153, 0.25, 0.3023], ["Se", "4c", 0.3157, 0.25, 0.8286], ["Se", "4c", 0.4995, 0.25, 0.459], ["Se", "8d", 0.0955, 0.0444, 0.6641]], "relaxed_in": "r²SCAN+rVV10", "starting_structure": "a calculated one from the Materials Project"}, "values": {"electron_mass_mₑ": 1.4, "electron_masses_by_direction_mₑ": {"along b": 0.96, "along a": 1.5, "along c": 2.1}, "electron_density_of_states_mass_mₑ": 1.2, "effective_density_of_conduction_states_at_300_K_per_cm3": 3.1e+19, "conduction_bottom_at": "Γ", "distance_to_the_next_conduction_band_of_its_spin_eV": 0.29, "hole_mass_mₑ": 1.8, "hole_masses_by_direction_mₑ": {"along b": 0.71, "along c": 4.6, "along a": "over 50"}, "hole_density_of_states_mass_mₑ": 2.7, "effective_density_of_valence_states_at_300_K_per_cm3": 1.1e+20, "valence_top_at": "Γ", "distance_to_the_next_valence_band_of_its_spin_eV": 0.22}, "ground_state": {"method": "r²SCAN+rVV10", "program": "our DFT code", "energy_above_hull_meV_per_atom": 0, "magnetic_order_without_4f_moments": "antiferromagnetic", "kind_of_order_is_decided_in_this_method": false}, "notes_on_the_results": {"notes": ["Holes, whose edge lies at Γ: 0.71 mₑ along b, 4.57 along c and 340 along a, with a harmonic mean of 1.83. Their density-of-states mass, with all bands and valleys, is 2.74 mₑ. At the edge's own wavevector, the next band of its spin lies 0.33 eV lower. Among the states within 0.1 eV of the edge, that vertical distance falls to about 0.22 eV.", "The gap of these bands, 0.30 eV, is well under HSE06's, 1.43, so their edges may be other states than the real ones, or have other shapes.", "The remaining notes are on the crystal's structure and ground state.", "The magnetic order is undecided, since the lowest states are too close to rank with confidence.", "The gap depends on the order: in r²SCAN+rVV10 and on the same k-points, another state, with a net moment of 2.0 μB per formula unit, has a gap that is 0.09 eV narrower.", "A further run in VASP shows that spin–orbit coupling may open, close or invert a gap in the ground state."]}, "run_times": {"this_property": ["Our DFT code, r²SCAN+rVV10 single point with band energies, 5 runs (32 atoms, 75 k-points, spin-polarised): from 1.9 min (bands at 26 k-points) to 6.7 min (bands at 320 k-points) on 16 vCPUs (AMD EPYC), summing to 24 min.", "BoltzTraP2, band interpolation and Boltzmann transport (32 atoms, 18 bands, 370 irreducible k-points): 4 s on 4 vCPUs (Intel Xeon).", "Together these used 6.4 vCPU-hours."]}}